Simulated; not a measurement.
{"formula": "Cs4Zr6BBr17", "space_group": "P-42_1m", "property": "electric field gradients and quadrupole couplings", "method": {"name": "r²SCAN+rVV10", "program": "dft", "known_error": "In our tests on 74 crystals, 83 quadrupole couplings of various elements lay typically 10% from the measured ones, and within 25% four times in five, though small ones can be far off."}, "notes": ["The gradients are for atoms at rest. Vzz is the tensor's principal value of largest size. A coupling is the size of eQVzz/h, for the isotope's tabulated quadrupole moment Q (Stone, IAEA, INDC(NDS)-0833, 2021). A site's number counts its element's sites in the structure's order.", "The remaining notes are on the crystal's structure and ground state.", "The gap of a halide in r²SCAN+rVV10 is typically 25 to 35% too narrow, by our tests."], "caution": "Some of these results are doubtful; see the notes after them.", "structure": {"cell": {"a": 12.545, "c": 11.512}, "sites": [["Cs", "8f", 0.024, 0.2231, 0.1611], ["Zr", "4e", 0.0936, 0.5936, 0.5191], ["Zr", "4e", 0.0937, 0.5937, 0.8059], ["Zr", "4e", 0.3687, 0.8687, 0.3406], ["B", "2c", 0, 0.5, 0.6626], ["Br", "2a", 0, 0, 0], ["Br", "2c", 0, 0.5, 0.3296], ["Br", "2c", 0, 0.5, 0.9955], ["Br", "4e", 0.2053, 0.7053, 0.3366], ["Br", "4e", 0.2075, 0.7075, 0.9779], ["Br", "4e", 0.2128, 0.7128, 0.6634], ["Br", "8f", 0.0408, 0.2403, 0.4989], ["Br", "8f", 0.045, 0.2431, 0.8242]], "relaxed_in": "r²SCAN+rVV10", "starting_structure": "a calculated one from the Materials Project"}, "values": {"sites": {"Cs": {"Vzz_1e21_V_per_m2": 6.29, "asymmetry": 0.93, "isotope": "133Cs", "quadrupole_coupling_size_MHz": 0.522, "highest_NQR_line_MHz": 0.101}, "Zr1": {"Vzz_1e21_V_per_m2": -9.12, "asymmetry": 0.43, "isotope": "91Zr", "quadrupole_coupling_size_MHz": 38.8, "highest_NQR_line_MHz": 11.3}, "Zr2": {"Vzz_1e21_V_per_m2": -11.4, "asymmetry": 0.13, "isotope": "91Zr", "quadrupole_coupling_size_MHz": 48.5, "highest_NQR_line_MHz": 14.5}, "Zr3": {"Vzz_1e21_V_per_m2": -8.18, "asymmetry": 0.04, "isotope": "91Zr", "quadrupole_coupling_size_MHz": 34.8, "highest_NQR_line_MHz": 10.4}, "B": {"Vzz_1e21_V_per_m2": -0.067, "asymmetry": 0.11, "isotope": "11B", "quadrupole_coupling_size_MHz": 0.065, "highest_NQR_line_MHz": 0.033}, "Br1": {"Vzz_1e21_V_per_m2": 1.49, "asymmetry": 0.0, "Vzz_axis": "along c", "isotope": "79Br", "quadrupole_coupling_size_MHz": 11.1, "highest_NQR_line_MHz": 5.55}, "Br2": {"Vzz_1e21_V_per_m2": -10.2, "asymmetry": 0.79, "Vzz_axis": "at right angles to c", "isotope": "79Br", "quadrupole_coupling_size_MHz": 76.4, "highest_NQR_line_MHz": 42.0}, "Br3": {"Vzz_1e21_V_per_m2": 9.53, "asymmetry": 0.99, "isotope": "79Br", "quadrupole_coupling_size_MHz": 71.2, "highest_NQR_line_MHz": 41.0}, "Br4": {"Vzz_1e21_V_per_m2": 18.3, "asymmetry": 0.47, "Vzz_axis": "at 25° to its shortest bond (to Zr)", "isotope": "79Br", "quadrupole_coupling_size_MHz": 137, "highest_NQR_line_MHz": 70.8}, "Br5": {"Vzz_1e21_V_per_m2": 13.0, "asymmetry": 0.26, "Vzz_axis": "towards a neighbouring Zr", "isotope": "79Br", "quadrupole_coupling_size_MHz": 97.0, "highest_NQR_line_MHz": 49.0}, "Br6": {"Vzz_1e21_V_per_m2": -12.2, "asymmetry": 0.7, "Vzz_axis": "at right angles to c", "isotope": "79Br", "quadrupole_coupling_size_MHz": 90.7, "highest_NQR_line_MHz": 48.9}, "Br7": {"Vzz_1e21_V_per_m2": -10.7, "asymmetry": 0.67, "Vzz_axis": "at 87° to its shortest bond (to Zr)", "isotope": "79Br", "quadrupole_coupling_size_MHz": 79.7, "highest_NQR_line_MHz": 42.7}, "Br8": {"Vzz_1e21_V_per_m2": -10.7, "asymmetry": 0.51, "Vzz_axis": "at 86° to its shortest bond (to Zr)", "isotope": "79Br", "quadrupole_coupling_size_MHz": 79.7, "highest_NQR_line_MHz": 41.6}}}, "ground_state": {"method": "r²SCAN+rVV10", "program": "dft", "energy_above_hull_meV_per_atom": 0, "magnetic_order": "none"}, "notes_on_the_results": {"notes": ["By Löwdin's projections, Br4's p orbital along the axis of Vzz holds 1.72 electrons, and the two across it 1.86 each on average; Br5's p orbital along the axis of Vzz holds 1.75 electrons, and the two across it 1.85 each on average; Br6's p orbital along the axis of Vzz holds 1.85 electrons, and the two across it 1.72 each on average. These counts move charge from anions to cations, so they compare only between sites with like neighbours, and to about 0.03 electron. In our tests an imbalance of under 0.2 electron followed the gradient poorly.", "Where the asymmetry is near 1, Vzz's sign and axis say little."]}, "run_times": {"this_property": ["r²SCAN+rVV10 single point with electric field gradients (56 atoms, 36 k-points): 70 s on 16 vCPUs (AMD EPYC).", "r²SCAN+rVV10 single point (56 atoms, 36 k-points): 2.1 min on 16 vCPUs (AMD EPYC).", "Together these used 52 vCPU-minutes."]}}